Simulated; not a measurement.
{"formula": "Sr3Ga4Sn2", "space_group": "C2/m", "property": "relaxed structure and formation energy", "method": {"name": "r²SCAN", "program": "dft", "known_error": "On alloys and other crystals with few anions or none in our tests, it missed measured formation enthalpies by 0.05 eV per atom and volumes by 1.5% on average. Its competing phases and elements may have used any of our builds. Put on one zero, their energies agreed within 0.13 meV per atom in nine of ten, but about one magnetic run in fifty ended in another state."}, "notes": ["The values with spin–orbit coupling rest on a further run, with no atom moved. All the others leave it out.", "The hull is built from a list of measured and predicted phases of these elements, in the same method. Most of those were relaxed by a learned potential and then loosely by DFT, which in a few left the potential's cell as it was.", "The states at the Fermi level are averaged over about 0.1 eV.", "A label such as Sr1 counts that element's sites, in the structure's order.", "The formation energy is relative to fcc Sr (ferromagnetic in r²SCAN, unlike the real metal; the moments lower that metal by about 8 meV per Sr atom), α-Ga and grey Sn.", "Our list of phases has no other structure of this formula, so none was compared.", "r²SCAN puts grey tin, the reference for Sn, about 0.1 eV per atom too far below white tin, the metal (against the real difference in Mehl et al., arXiv:2010.07168). So a metal's formation energy can be about 0.1 eV too high for each Sn atom, as our fit to measured intermetallics also finds, with a wide scatter. That changes its energy above the hull only where elemental Sn is a competing phase."], "values": {"formation_energy_eV_per_atom": -0.623, "energy_above_hull_meV_per_atom": 8, "cohesive_energy_eV_per_atom": 3.21, "band_gap_eV": 0.0, "states_at_fermi_level_per_eV_per_atom": 0.26, "unenhanced_sommerfeld_coefficient_mJ_per_K2_per_mol_of_atoms": 0.61, "density_g_per_cm3": 5.19, "volume_Å3_per_atom": 27.7, "magnetic_order": "none", "formation_energy_with_spin_orbit_eV_per_atom": -0.624, "band_gap_with_spin_orbit_eV": 0.0, "states_at_fermi_level_with_spin_orbit_per_eV_per_atom": 0.26, "dimensions_of_bonding": 3, "is_polar": false, "nearest_neighbours_Å": {"Ga–Ga": 2.46, "Ga–Sn": 2.66, "Sr–Ga": 3.33}, "neighbours": {"Sr1": "8 Ga (2 at 3.35, 2 at 3.39 and 4 at 3.71 Å) and 4 Sn at 3.57 Å", "Sr2": "8 Ga at 3.33 to 3.82 Å and 4 Sn (2 at 3.47, 1 at 3.48 and 1 at 3.63 Å)", "Ga1": "1 Ga at 2.46 Å, 2 Sn at 2.66 Å and 6 Sr at 3.33 to 3.82 Å", "Ga2": "2 Ga at 2.48 Å, 1 Sn at 2.68 Å and 6 Sr at 3.35 to 3.71 Å", "Sn": "3 Ga (2 at 2.66 and 1 at 2.68 Å) and 6 Sr at 3.47 to 3.63 Å"}, "lowest_mixture_of_other_formulas": [{"formula": "Sr2Ga3Sn", "space_group": "Fmmm", "share_of_atoms": 0.667, "formation_energy_eV_per_atom": -0.629, "structure_is_from": "Alexandria"}, {"formula": "SrGaSn", "space_group": "P6_3/mmc", "share_of_atoms": 0.333, "formation_energy_eV_per_atom": -0.635, "structure_is_from": "the Materials Project"}], "energy_above_that_mixture_meV_per_atom": 8}, "structure": {"cell": {"a": 12.466, "b": 4.453, "c": 9.048, "beta": 96.97}, "sites": [["Sr", "2a", 0, 0, 0], ["Sr", "4i", 0.3328, 0, 0.3304], ["Ga", "4i", 0.0327, 0, 0.3772], ["Ga", "4i", 0.2607, 0, 0.9432], ["Sn", "4i", 0.382, 0, 0.7178]], "relaxed_in": "r²SCAN", "before_relaxation": {"source": "a calculated one from the Alexandria database", "space_group": "C2/m", "cell": {"a": 12.487, "b": 4.515, "c": 9.106, "beta": 97.68}, "sites": [["Sr", "2a", 0, 0, 0], ["Sr", "4i", 0.3304, 0, 0.3312], ["Ga", "4i", 0.0251, 0, 0.3707], ["Ga", "4i", 0.2593, 0, 0.9412], ["Sn", "4i", 0.3823, 0, 0.7165]]}}, "notes_on_the_results": {"notes": ["DFT reaches this structure both by itself and after a learned potential has taken the relaxation's first steps. No distortion of lower symmetry was looked for, except any that an order of spins or orbitals brings, so the crystal may be unstable against one.", "No moments survive from a start with parallel spins.", "Its electrons could fill whole bands, but these overlap the next by at least 1.15 eV."]}, "run_times": {"relaxation_and_ground_state": ["The learned potential PET-MAD, first guess at the structure, which DFT may not use (9 atoms): 12 s on 4 vCPUs (Intel Xeon).", "r²SCAN single point, 3 runs (9 atoms): from 12 s (128 k-points, light settings) to 18 s (50 k-points, spin-polarised) on 4 vCPUs (AMD EPYC), summing to 46 s.", "r²SCAN single point, 2 runs (9 atoms): 7 s (128 k-points, spin-polarised, light settings) and 19 s (384 k-points) on 16 vCPUs.", "r²SCAN relaxation, 2 runs (9 atoms): 7 s (60 k-points, 4 steps) and 22 s (162 k-points, 9 steps) on 16 vCPUs (AMD EPYC).", "r²SCAN single point with band energies (9 atoms, 200 k-points, bands at 252 k-points): 15 s on 16 vCPUs (AMD EPYC).", "r²SCAN single point with density of states (9 atoms, 96 k-points, 768-point k-mesh for the density of states): 18 s on 16 vCPUs (AMD EPYC).", "r²SCAN+SOC single point with density of states (9 atoms, 96 k-points, 768-point k-mesh for the density of states): 40 s on 16 vCPUs (AMD EPYC).", "Together these used 38 vCPU-minutes."]}}